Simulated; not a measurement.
{"formula": "MgGeO3", "space_group": "C2/c", "property": "band gap under pressure", "method": {"name": "r²SCAN, from cells of slightly less and more volume with the shape and atoms relaxed, at 0 K", "program": "dft", "known_error": "In our tests of r²SCAN on nine mostly stiff crystals without moments, the gap's dE/d ln V was on average 1.0 eV from the measured one and its dE/dP 7 meV per GPa, though a soft crystal's error per GPa can be many times that."}, "notes": ["The remaining notes are on the crystal's structure and ground state.", "The gap in r²SCAN is typically 20 to 30% too narrow, by our tests."], "structure": {"cell": {"a": 9.603, "b": 8.932, "c": 5.162, "beta": 100.84}, "sites": [["Mg", "4e", 0, 0.0925, 0.25], ["Mg", "4e", 0, 0.7304, 0.25], ["Ge", "8f", 0.1997, 0.4052, 0.29], ["O", "8f", 0.116, 0.0904, 0.6309], ["O", "8f", 0.1172, 0.2566, 0.1182], ["O", "8f", 0.1389, 0.4302, 0.5982]], "relaxed_in": "r²SCAN", "starting_structure": "a measured one from the Crystallography Open Database"}, "values": {"gap_slope_with_pressure_meV_per_GPa": 26.0, "gap_slope_with_log_volume_eV": -3.23, "least_direct_gap_slope_with_log_volume_eV": -3.27, "hydrostatic_bulk_modulus_GPa": 124}, "measured": ["Measured: bulk modulus 127 GPa (high-clinoenstatite, powder, 298 K, Birch-Murnaghan fit with K' fixed at 4, high-pressure XRD)."], "ground_state": {"method": "r²SCAN", "program": "dft", "energy_above_hull_meV_per_atom": 0, "band_gap_eV": 3.45, "magnetic_order": "none"}, "notes_on_the_results": {"notes": ["With 2% less and more volume (steps of 0.02 in ln V), and the shape and atoms relaxed, the pressure changes by +2.63 and −2.34 GPa, which is a bulk modulus of 124 GPa. Each 1% of volume changes a by 0.36%, b by 0.42% and c by 0.28%, and the angles too.", "The r²SCAN gap changes by +68 meV when squeezed and by −61 meV when stretched, so dE/d ln V is −3.23 eV and dE/dP is 26.0 meV per GPa.", "The least direct gap changes by +69 meV when squeezed and by −62 meV when stretched, so its dE/d ln V is −3.27 eV and its dE/dP is 26.3 meV per GPa."]}, "run_times": {"this_property": ["r²SCAN relaxation in a fixed cell, 7 runs (20 atoms, 196 k-points): from 27 s (3 steps) to 77 s (6 steps) on 16 vCPUs, summing to 6.0 min.", "r²SCAN single point with band energies, 3 runs (20 atoms, 48 k-points, bands at 59 k-points): 6 to 11 s each on 16 vCPUs, summing to 26 s.", "Together these used 1.7 vCPU-hours."]}}